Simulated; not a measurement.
{"formula": "Be2MnCl6", "space_group": "C2/c", "property": "band gap", "method": {"name": "HSE06, without phonons or spin–orbit coupling", "program": "dft"}, "notes": ["Excitations within a partly filled d shell can absorb light far below this gap.", "Coordinates of k are in the reciprocal axes of the conventional cell.", "The remaining notes are on the crystal's structure and ground state.", "r²SCAN+U can choose the wrong magnetic order, or give one to a crystal that really has none."], "values": {"band_gap_eV": 5.97, "gap_type": "direct", "valence_top_at": "zone-boundary point k = (0, 0, 0.5)", "conduction_bottom_at": "zone-boundary point k = (0, 0, 0.5)", "least_direct_gap_eV": 5.97, "sizes_of_the_largest_moments_within_atomic_spheres_μB": {"Mn": 4.38}}, "structure": {"cell": {"a": 12.631, "b": 12.507, "c": 5.839, "beta": 114.34}, "sites": [["Be", "8f", 0.2131, 0.0768, 0.3023], ["Mn", "4e", 0, 0.2911, 0.25], ["Cl", "8f", 0.1151, 0.4039, 0.5973], ["Cl", "8f", 0.1253, 0.2036, 0.0958], ["Cl", "8f", 0.1651, 0.062, 0.5944]], "relaxed_in": "r²SCAN+U (U = 1.7 eV on Mn)", "starting_structure": "a calculated one from the Alexandria database"}, "ground_state": {"method": "r²SCAN+U", "program": "dft", "energy_above_hull_meV_per_atom": 38, "band_gap_eV": 5.05, "magnetic_order": "antiferromagnetic"}, "notes_on_the_results": {"notes": ["The conduction bands are as low at the zone-boundary point k = (0, 1, 0), to within 0.01 eV."], "on_the_method": {"known_error": "We have no test on such salts of divalent manganese, and in our tests on ten ionic halides without moments, to which it gave 4 to 6 eV, HSE06 was 1.1 to 2.6 eV narrower than the measured band gap."}}, "run_times": {"this_property": ["HSE06 single point with band energies (18 atoms, 18 k-points, bands at 4 k-points, spin-polarised): 74 s on 16 vCPUs (Intel Xeon)."]}}